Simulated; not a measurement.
{"material": "amorphous Ti₀.₈La₀.₂O₁.₃₈N₀.₃₅ on 4H-SiC", "family": "amorphous insulators on GaN and silicon carbide", "design": {"channel": "4H-SiC", "host": "Ti", "guest": "La", "share": 0.2, "nitrogen": 0.2}, "what": "one periodic stack of amorphous Ti₀.₈La₀.₂O₁.₃₈N₀.₃₅ and 4H-SiC(0001), with two interfaces", "formula": "La7Ti29C120H24N15O58Si120", "method": "Quenched from the melt with the learned potential PET-MAD, and partly relaxed in r²SCAN with the channel's inner planes held. The barriers use this stack's line-up, HSE06 edges for the channel, and dielectric-dependent PBE0 edges for the vibrating glass. The channel is two mirrored halves, whose backs are capped with hydrogen and face each other across a gap.", "check_against_measurements": {"summary": "Barriers for holes were compared with 18 photoemission values from three groups, mostly of simple oxides on GaN. A change of insulator within one group's values was 0.63 eV off, against 1.03 eV for predicting no change, but among the metal oxides alone it was hardly better than predicting no change. Barriers for electrons failed the same check (1.6 eV off, no better than no change), and oxynitrides, the interface's own dipole and the other properties are unchecked.", "properties": {"barrier for holes": {"bar": "missed, with an error in a change of 0.63 eV, where 0.5 was allowed and predicting no change gives 1.03", "least_change_taken_as_resolved": "0.65 eV"}}, "failed": {"barrier for electrons": "an error in a change of 1.63 eV, against a bar of 0.50 and 1.60 for predicting no change"}}, "known_limit": "Against 12 measured cases on GaN and SiC, ten of this method's conduction edges were within about 0.8 eV, as often high as low. MgO's was about 3 eV too low, and that of an oxide of Al and Ti 1.5 eV too high. So a change in the barrier for electrons between insulators was no better than predicting none.", "caveats": ["By our own rule, a cell is partly crystallised if its cations' strongest Bragg peak is over half a perfect crystal's. Glassy ones have 0.15 to 0.4 of it, and some lie between.", "The hybrid's gaps of these glasses can miss those of real films by about 2 eV either way. Silica's is 9.9 eV against a measured 8.9 (Afanas'ev and Stesmans, 2000), and MgO's barriers on GaN are 2.3 eV for holes and 0.1 for electrons, against a measured 1.2 and 2.8 (Supardan and colleagues, 2019)."], "quench_ps": 13.8, "partly_crystallised": false, "strongest_bragg_peak_of_the_cations": 0.238, "barriers_ev": {"electrons": -0.284, "holes": 0.714}, "r2scan_gap_at_one_k_point_ev": 1.082, "largest_force_left_ev_angstrom": 0.378, "structure_from_learned_potential": {"lattice_angstrom": [[9.228, 5.328, 0.0], [-9.228, 5.328, 0.0], [0.0, 0.0, 44.275]], "sites_fractional": [["Si", 0.9957, 0.5005, 0.6185], ["Si", 0.1623, 0.8342, 0.6189], ["Si", 0.9916, 0.0017, 0.6206], ["Si", 0.1656, 0.3367, 0.62], ["Si", 0.3304, 0.6698, 0.6175], ["Si", 0.3245, 0.1652, 0.6183], ["Si", 0.4956, 0.5017, 0.6201], ["Si", 0.6625, 0.8375, 0.6187], ["Si", 0.4956, 0.0024, 0.6185], ["Si", 0.6625, 0.3332, 0.6196], ["Si", 0.8262, 0.6638, 0.6214], ["Si", 0.8374, 0.1734, 0.6178], ["C", 0.1623, 0.6681, 0.6045], ["C", 0.3291, 0.0006, 0.6043], ["C", 0.1592, 0.1673, 0.605], ["C", 0.3316, 0.502, 0.605], ["C", 0.4971, 0.8366, 0.6041], ["C", 0.4956, 0.3343, 0.6055], ["C", 0.6627, 0.6685, 0.6059], ["C", 0.8295, 0.0025, 0.6043], ["C", 0.6652, 0.168, 0.6057], ["C", 0.8289, 0.5003, 0.6051], ["C", 0.9945, 0.8338, 0.6067], ["C", 0.0012, 0.3377, 0.6039], ["Si", 0.1657, 0.6668, 0.562], ["Si", 0.3324, 0.9998, 0.5619], ["Si", 0.1648, 0.1667, 0.5624], ["Si", 0.3331, 0.4999, 0.5622], ["Si", 0.4998, 0.834, 0.5618], ["Si", 0.4994, 0.3339, 0.5625], ["Si", 0.666, 0.6667, 0.5627], ["Si", 0.8331, 0.0005, 0.562], ["Si", 0.6665, 0.1669, 0.5623], ["Si", 0.8324, 0.5002, 0.5625], ["Si", 0.9988, 0.8333, 0.563], ["Si", 0.0006, 0.334, 0.5618], ["C", 0.1667, 0.5, 0.548], ["C", 0.3333, 0.8333, 0.548], ["C", 0.1667, 1.0, 0.548], ["C", 0.3333, 0.3333, 0.548], ["C", 0.5, 0.6667, 0.548], ["C", 0.5, 0.1667, 0.548], ["C", 0.6667, 0.5, 0.548], ["C", 0.8333, 0.8333, 0.548], ["C", 0.6667, 1.0, 0.548], ["C", 0.8333, 0.3333, 0.548], ["C", 0.0, 0.6667, 0.548], ["C", 0.0, 0.1667, 0.548], ["Si", 0.1667, 0.5, 0.5052], ["Si", 0.3333, 0.8333, 0.5052], ["Si", 0.1667, 1.0, 0.5052], ["Si", 0.3333, 0.3333, 0.5052], ["Si", 0.5, 0.6667, 0.5052], ["Si", 0.5, 0.1667, 0.5052], ["Si", 0.6667, 0.5, 0.5052], ["Si", 0.8333, 0.8333, 0.5052], ["Si", 0.6667, 1.0, 0.5052], ["Si", 0.8333, 0.3333, 0.5052], ["Si", 0.0, 0.6667, 0.5052], ["Si", 0.0, 0.1667, 0.5052], ["C", 0.1667, 0.6667, 0.491], ["C", 0.3333, 0.0, 0.491], ["C", 0.1667, 0.1667, 0.491], ["C", 0.3333, 0.5, 0.491], ["C", 0.5, 0.8333, 0.491], ["C", 0.5, 0.3333, 0.491], ["C", 0.6667, 0.6667, 0.491], ["C", 0.8333, 0.0, 0.491], ["C", 0.6667, 0.1667, 0.491], ["C", 0.8333, 0.5, 0.491], ["C", 0.0, 0.8333, 0.491], ["C", 0.0, 0.3333, 0.491], ["Si", 0.1667, 0.6667, 0.4483], ["Si", 0.3333, 0.0, 0.4483], ["Si", 0.1667, 0.1667, 0.4483], ["Si", 0.3333, 0.5, 0.4483], ["Si", 0.5, 0.8333, 0.4483], ["Si", 0.5, 0.3333, 0.4483], ["Si", 0.6667, 0.6667, 0.4483], ["Si", 0.8333, 0.0, 0.4483], ["Si", 0.6667, 0.1667, 0.4483], ["Si", 0.8333, 0.5, 0.4483], ["Si", 0.0, 0.8333, 0.4483], ["Si", 0.0, 0.3333, 0.4483], ["C", 1.0, 0.5, 0.4343], ["C", 0.1667, 0.8333, 0.4343], ["C", 0.0, 0.0, 0.4343], ["C", 0.1667, 0.3333, 0.4343], ["C", 0.3333, 0.6667, 0.4343], ["C", 0.3333, 0.1667, 0.4343], ["C", 0.5, 0.5, 0.4343], ["C", 0.6667, 0.8333, 0.4343], ["C", 0.5, 1.0, 0.4343], ["C", 0.6667, 0.3333, 0.4343], ["C", 0.8333, 0.6667, 0.4343], ["C", 0.8333, 0.1667, 0.4343], ["Si", 1.0, 0.5, 0.3915], ["Si", 0.1667, 0.8333, 0.3915], ["Si", 0.0, 0.0, 0.3915], ["Si", 0.1667, 0.3333, 0.3915], ["Si", 0.3333, 0.6667, 0.3915], ["Si", 0.3333, 0.1667, 0.3915], ["Si", 0.5, 0.5, 0.3915], ["Si", 0.6667, 0.8333, 0.3915], ["Si", 0.5, 1.0, 0.3915], ["Si", 0.6667, 0.3333, 0.3915], ["Si", 0.8333, 0.6667, 0.3915], ["Si", 0.8333, 0.1667, 0.3915], ["C", 0.1667, 0.6667, 0.3772], ["C", 0.3333, 0.0, 0.3772], ["C", 0.1667, 0.1667, 0.3772], ["C", 0.3333, 0.5, 0.3772], ["C", 0.5, 0.8333, 0.3772], ["C", 0.5, 0.3333, 0.3772], ["C", 0.6667, 0.6667, 0.3772], ["C", 0.8333, 0.0, 0.3772], ["C", 0.6667, 0.1667, 0.3772], ["C", 0.8333, 0.5, 0.3772], ["C", 0.0, 0.8333, 0.3772], ["C", 0.0, 0.3333, 0.3772], ["H", 0.1667, 0.6667, 0.3531], ["H", 0.3333, 0.0, 0.3531], ["H", 0.1667, 0.1667, 0.3531], ["H", 0.3333, 0.5, 0.3531], ["H", 0.5, 0.8333, 0.3531], ["H", 0.5, 0.3333, 0.3531], ["H", 0.6667, 0.6667, 0.3531], ["H", 0.8333, 0.0, 0.3531], ["H", 0.6667, 0.1667, 0.3531], ["H", 0.8333, 0.5, 0.3531], ["H", 0.0, 0.8333, 0.3531], ["H", 0.0, 0.3333, 0.3531], ["Si", 0.0012, 0.5017, 0.0027], ["Si", 0.1713, 0.8336, 0.9986], ["Si", 0.0005, 0.9948, 0.997], ["Si", 0.1658, 0.3333, 0.9994], ["Si", 0.335, 0.6664, 0.0015], ["Si", 0.3369, 0.1729, 0.9983], ["Si", 0.5012, 0.5012, 0.9983], ["Si", 0.6682, 0.8314, 0.9996], ["Si", 0.5005, 0.0005, 0.0009], ["Si", 0.6729, 0.3374, 0.0001], ["Si", 0.834, 0.6642, 0.0011], ["Si", 0.8317, 0.1624, 0.9983], ["C", 0.1693, 0.6687, 0.0151], ["C", 0.3345, 0.0032, 0.0133], ["C", 0.1661, 0.165, 0.0131], ["C", 0.3337, 0.4983, 0.0143], ["C", 0.5021, 0.834, 0.0147], ["C", 0.5033, 0.336, 0.0134], ["C", 0.6671, 0.6656, 0.0141], ["C", 0.8356, 0.9979, 0.0135], ["C", 0.6683, 0.1671, 0.0139], ["C", 0.8352, 0.5012, 0.0162], ["C", 0.003, 0.8325, 0.0132], ["C", 0.9982, 0.3312, 0.0139], ["Si", 0.1677, 0.6675, 0.0573], ["Si", 0.3332, 0.0009, 0.0563], ["Si", 0.1663, 0.166, 0.056], ["Si", 0.3335, 0.4998, 0.0567], ["Si", 0.5003, 0.8331, 0.057], ["Si", 0.5003, 0.3338, 0.0562], ["Si", 0.6665, 0.6664, 0.0566], ["Si", 0.8342, 0.9998, 0.0562], ["Si", 0.6672, 0.1668, 0.0566], ["Si", 0.8333, 0.5002, 0.0577], ["Si", 0.0008, 0.8338, 0.0563], ["Si", 0.9993, 0.3321, 0.0566], ["C", 0.1667, 0.5, 0.071], ["C", 0.3333, 0.8333, 0.071], ["C", 0.1667, 1.0, 0.071], ["C", 0.3333, 0.3333, 0.071], ["C", 0.5, 0.6667, 0.071], ["C", 0.5, 0.1667, 0.071], ["C", 0.6667, 0.5, 0.071], ["C", 0.8333, 0.8333, 0.071], ["C", 0.6667, 1.0, 0.071], ["C", 0.8333, 0.3333, 0.071], ["C", 0.0, 0.6667, 0.071], ["C", 0.0, 0.1667, 0.071], ["Si", 0.1667, 0.5, 0.1137], ["Si", 0.3333, 0.8333, 0.1137], ["Si", 0.1667, 1.0, 0.1137], ["Si", 0.3333, 0.3333, 0.1137], ["Si", 0.5, 0.6667, 0.1137], ["Si", 0.5, 0.1667, 0.1137], ["Si", 0.6667, 0.5, 0.1137], ["Si", 0.8333, 0.8333, 0.1137], ["Si", 0.6667, 1.0, 0.1137], ["Si", 0.8333, 0.3333, 0.1137], ["Si", 0.0, 0.6667, 0.1137], ["Si", 0.0, 0.1667, 0.1137], ["C", 0.1667, 0.6667, 0.128], ["C", 0.3333, 0.0, 0.128], ["C", 0.1667, 0.1667, 0.128], ["C", 0.3333, 0.5, 0.128], ["C", 0.5, 0.8333, 0.128], ["C", 0.5, 0.3333, 0.128], ["C", 0.6667, 0.6667, 0.128], ["C", 0.8333, 0.0, 0.128], ["C", 0.6667, 0.1667, 0.128], ["C", 0.8333, 0.5, 0.128], ["C", 0.0, 0.8333, 0.128], ["C", 0.0, 0.3333, 0.128], ["Si", 0.1667, 0.6667, 0.1706], ["Si", 0.3333, 0.0, 0.1706], ["Si", 0.1667, 0.1667, 0.1706], ["Si", 0.3333, 0.5, 0.1706], ["Si", 0.5, 0.8333, 0.1706], ["Si", 0.5, 0.3333, 0.1706], ["Si", 0.6667, 0.6667, 0.1706], ["Si", 0.8333, 0.0, 0.1706], ["Si", 0.6667, 0.1667, 0.1706], ["Si", 0.8333, 0.5, 0.1706], ["Si", 0.0, 0.8333, 0.1706], ["Si", 0.0, 0.3333, 0.1706], ["C", 1.0, 0.5, 0.1847], ["C", 0.1667, 0.8333, 0.1847], ["C", 0.0, 0.0, 0.1847], ["C", 0.1667, 0.3333, 0.1847], ["C", 0.3333, 0.6667, 0.1847], ["C", 0.3333, 0.1667, 0.1847], ["C", 0.5, 0.5, 0.1847], ["C", 0.6667, 0.8333, 0.1847], ["C", 0.5, 1.0, 0.1847], ["C", 0.6667, 0.3333, 0.1847], ["C", 0.8333, 0.6667, 0.1847], ["C", 0.8333, 0.1667, 0.1847], ["Si", 1.0, 0.5, 0.2275], ["Si", 0.1667, 0.8333, 0.2275], ["Si", 0.0, 0.0, 0.2275], ["Si", 0.1667, 0.3333, 0.2275], ["Si", 0.3333, 0.6667, 0.2275], ["Si", 0.3333, 0.1667, 0.2275], ["Si", 0.5, 0.5, 0.2275], ["Si", 0.6667, 0.8333, 0.2275], ["Si", 0.5, 1.0, 0.2275], ["Si", 0.6667, 0.3333, 0.2275], ["Si", 0.8333, 0.6667, 0.2275], ["Si", 0.8333, 0.1667, 0.2275], ["C", 0.1667, 0.6667, 0.2417], ["C", 0.3333, 0.0, 0.2417], ["C", 0.1667, 0.1667, 0.2417], ["C", 0.3333, 0.5, 0.2417], ["C", 0.5, 0.8333, 0.2417], ["C", 0.5, 0.3333, 0.2417], ["C", 0.6667, 0.6667, 0.2417], ["C", 0.8333, 0.0, 0.2417], ["C", 0.6667, 0.1667, 0.2417], ["C", 0.8333, 0.5, 0.2417], ["C", 0.0, 0.8333, 0.2417], ["C", 0.0, 0.3333, 0.2417], ["H", 0.1667, 0.6667, 0.2659], ["H", 0.3333, 0.0, 0.2659], ["H", 0.1667, 0.1667, 0.2659], ["H", 0.3333, 0.5, 0.2659], ["H", 0.5, 0.8333, 0.2659], ["H", 0.5, 0.3333, 0.2659], ["H", 0.6667, 0.6667, 0.2659], ["H", 0.8333, 0.0, 0.2659], ["H", 0.6667, 0.1667, 0.2659], ["H", 0.8333, 0.5, 0.2659], ["H", 0.0, 0.8333, 0.2659], ["H", 0.0, 0.3333, 0.2659], ["Ti", 0.432, 0.0228, 0.825], ["O", 0.6628, 0.8565, 0.6555], ["O", 0.1873, 0.095, 0.853], ["Ti", 0.6632, 0.4978, 0.8885], ["O", 0.3502, 0.3529, 0.8241], ["Ti", 0.6039, 0.2154, 0.703], ["O", 0.9702, 0.1328, 0.8414], ["O", 0.1862, 0.833, 0.9619], ["N", 0.1685, 0.1974, 0.9107], ["Ti", 0.0244, 0.3653, 0.6789], ["O", 0.9672, 0.4148, 0.9146], ["O", 0.8061, 0.2593, 0.8571], ["O", 0.9807, 0.6498, 0.721], ["O", 0.2716, 0.8221, 0.8964], ["O", 0.8308, 0.9525, 0.7128], ["N", 0.9567, 0.6715, 0.9147], ["O", 0.8392, 0.4609, 0.7677], ["O", 0.3573, 0.642, 0.8088], ["O", 0.9332, 0.8246, 0.8175], ["O", 0.5287, 0.1204, 0.7385], ["O", 0.1703, 0.5299, 0.7036], ["Ti", 0.3306, 0.8393, 0.6747], ["O", 0.6535, 0.3284, 0.6565], ["O", 0.0052, 0.5196, 0.9662], ["Ti", 0.147, 0.6614, 0.735], ["N", 0.1614, 0.3306, 0.9607], ["O", 0.3007, 0.8413, 0.7155], ["O", 0.9898, 0.4873, 0.6552], ["O", 0.5131, 0.8204, 0.9137], ["O", 0.1771, 0.0701, 0.7136], ["Ti", 0.5536, 0.8265, 0.8089], ["Ti", 0.3209, 0.3682, 0.9344], ["Ti", 0.4481, 0.5161, 0.8038], ["N", 0.4085, 0.0605, 0.8668], ["Ti", 0.7888, 0.0985, 0.829], ["O", 0.3424, 0.1889, 0.9614], ["Ti", 0.364, 0.9672, 0.7596], ["O", 0.7418, 0.3983, 0.7111], ["O", 0.7249, 0.3808, 0.9065], ["La", 0.246, 0.0162, 0.9243], ["N", 0.3364, 0.684, 0.6561], ["La", 0.7789, 0.089, 0.7516], ["N", 0.7643, 0.945, 0.8006], ["La", 0.2031, 0.6352, 0.9298], ["O", 0.4787, 0.9983, 0.656], ["O", 0.9837, 0.9139, 0.894], ["La", 0.7673, 0.4072, 0.816], ["O", 0.4608, 0.6725, 0.7104], ["Ti", 0.2818, 0.2213, 0.6909], ["N", 0.5691, 0.9549, 0.8423], ["Ti", 0.0065, 0.1574, 0.9403], ["O", 0.5038, 0.9952, 0.9638], ["Ti", 0.804, 0.5652, 0.7439], ["O", 0.6004, 0.6861, 0.8241], ["N", 0.1734, 0.35, 0.6595], ["O", 0.979, 0.2715, 0.7168], ["O", 0.4857, 0.9411, 0.7853], ["La", 0.0376, 0.7554, 0.8585], ["Ti", 0.518, 0.6026, 0.7414], ["Ti", 0.394, 0.2391, 0.854], ["Ti", 0.7701, 0.7588, 0.7942], ["O", 0.6945, 0.6708, 0.9104], ["O", 0.8329, 0.654, 0.9641], ["La", 0.102, 0.0781, 0.8024], ["Ti", 0.194, 0.6682, 0.802], ["O", 0.489, 0.4999, 0.6583], ["O", 0.298, 0.149, 0.6541], ["O", 0.1363, 0.5173, 0.7628], ["O", 0.8954, 0.1257, 0.9017], ["O", 0.3614, 0.4682, 0.7653], ["Ti", 0.7833, 0.0104, 0.6792], ["O", 0.1702, 0.833, 0.6566], ["N", 0.8232, 0.1387, 0.9596], ["O", 0.2952, 0.3823, 0.713], ["O", 0.7037, 0.3597, 0.9642], ["N", 0.1929, 0.7791, 0.7682], ["O", 0.6874, 0.0875, 0.7], ["O", 0.8637, 0.1891, 0.6549], ["Ti", 0.339, 0.5426, 0.6825], ["O", 0.7897, 0.2055, 0.7981], ["Ti", 0.6436, 0.9875, 0.9414], ["O", 0.0618, 0.2179, 0.7674], ["Ti", 0.8129, 0.2552, 0.8965], ["O", 0.2594, 0.8328, 0.828], ["N", 0.9993, 0.9834, 0.9572], ["Ti", 0.0414, 0.0976, 0.879], ["O", 0.624, 0.0898, 0.9065], ["O", 0.3132, 0.0541, 0.7876], ["N", 0.6547, 0.8239, 0.961], ["O", 0.965, 0.9978, 0.6573], ["La", 0.9788, 0.8552, 0.6981], ["Ti", 0.8572, 0.4908, 0.9383], ["O", 0.7725, 0.5611, 0.8554], ["Ti", 0.1507, 0.3703, 0.7429], ["N", 0.8024, 0.6408, 0.6599], ["Ti", 0.5441, 0.6712, 0.9331], ["O", 0.6335, 0.5426, 0.7839], ["O", 0.4706, 0.2778, 0.6991], ["N", 0.4869, 0.5058, 0.9599], ["O", 0.8629, 0.7579, 0.7581], ["N", 0.4697, 0.361, 0.886], ["O", 0.3494, 0.5343, 0.9155], ["Ti", 0.6583, 0.4894, 0.68], ["O", 0.0311, 0.5761, 0.824], ["Ti", 0.8852, 0.7821, 0.9292], ["Ti", 0.4736, 0.9404, 0.8823], ["O", 0.5203, 0.2317, 0.8241], ["O", 0.6526, 0.575, 0.7184], ["O", 0.5873, 0.7551, 0.7657]]}, "structure_after_r2scan": {"lattice_angstrom": [[9.228, 5.328, 0.0], [-9.228, 5.328, 0.0], [0.0, 0.0, 44.275]], "sites_fractional": [["Si", 0.9956, 0.4996, 0.6185], ["Si", 0.1641, 0.8329, 0.6194], ["Si", 0.9933, 0.0007, 0.6206], ["Si", 0.1641, 0.3367, 0.619], ["Si", 0.3313, 0.6684, 0.6182], ["Si", 0.3265, 0.1654, 0.6189], ["Si", 0.4963, 0.5001, 0.6188], ["Si", 0.6631, 0.836, 0.6182], ["Si", 0.4947, 0.9995, 0.6194], ["Si", 0.6652, 0.3333, 0.6196], ["Si", 0.8275, 0.6641, 0.6199], ["Si", 0.8367, 0.171, 0.6177], ["C", 0.1634, 0.6669, 0.6049], ["C", 0.3298, 0.0002, 0.6049], ["C", 0.1611, 0.167, 0.6054], ["C", 0.3322, 0.5015, 0.6047], ["C", 0.497, 0.8353, 0.6044], ["C", 0.4971, 0.3328, 0.6054], ["C", 0.6629, 0.6678, 0.6051], ["C", 0.8307, 0.0013, 0.6042], ["C", 0.6646, 0.1661, 0.6062], ["C", 0.8301, 0.4999, 0.6046], ["C", 0.9971, 0.8339, 0.6066], ["C", 0.9993, 0.3362, 0.6035], ["Si", 0.1659, 0.6666, 0.5622], ["Si", 0.3325, 0.9998, 0.5623], ["Si", 0.1652, 0.1666, 0.5625], ["Si", 0.3333, 0.5002, 0.562], ["Si", 0.4995, 0.8338, 0.562], ["Si", 0.4996, 0.3333, 0.5625], ["Si", 0.666, 0.6667, 0.5624], ["Si", 0.8332, 0.0003, 0.562], ["Si", 0.666, 0.1664, 0.5625], ["Si", 0.8326, 0.4998, 0.5622], ["Si", 0.9996, 0.8335, 0.5629], ["Si", 0.0001, 0.3338, 0.5616], ["C", 0.1667, 0.5, 0.548], ["C", 0.3333, 0.8333, 0.548], ["C", 0.1667, 1.0, 0.548], ["C", 0.3333, 0.3333, 0.548], ["C", 0.5, 0.6667, 0.548], ["C", 0.5, 0.1667, 0.548], ["C", 0.6667, 0.5, 0.548], ["C", 0.8333, 0.8333, 0.548], ["C", 0.6667, 1.0, 0.548], ["C", 0.8333, 0.3333, 0.548], ["C", 0.0, 0.6667, 0.548], ["C", 0.0, 0.1667, 0.548], ["Si", 0.1667, 0.5, 0.5052], ["Si", 0.3333, 0.8333, 0.5052], ["Si", 0.1667, 1.0, 0.5052], ["Si", 0.3333, 0.3333, 0.5052], ["Si", 0.5, 0.6667, 0.5052], ["Si", 0.5, 0.1667, 0.5052], ["Si", 0.6667, 0.5, 0.5052], ["Si", 0.8333, 0.8333, 0.5052], ["Si", 0.6667, 1.0, 0.5052], ["Si", 0.8333, 0.3333, 0.5052], ["Si", 0.0, 0.6667, 0.5052], ["Si", 0.0, 0.1667, 0.5052], ["C", 0.1667, 0.6667, 0.491], ["C", 0.3333, 0.0, 0.491], ["C", 0.1667, 0.1667, 0.491], ["C", 0.3333, 0.5, 0.491], ["C", 0.5, 0.8333, 0.491], ["C", 0.5, 0.3333, 0.491], ["C", 0.6667, 0.6667, 0.491], ["C", 0.8333, 0.0, 0.491], ["C", 0.6667, 0.1667, 0.491], ["C", 0.8333, 0.5, 0.491], ["C", 0.0, 0.8333, 0.491], ["C", 0.0, 0.3333, 0.491], ["Si", 0.1667, 0.6667, 0.4483], ["Si", 0.3333, 0.0, 0.4483], ["Si", 0.1667, 0.1667, 0.4483], ["Si", 0.3333, 0.5, 0.4483], ["Si", 0.5, 0.8333, 0.4483], ["Si", 0.5, 0.3333, 0.4483], ["Si", 0.6667, 0.6667, 0.4483], ["Si", 0.8333, 0.0, 0.4483], ["Si", 0.6667, 0.1667, 0.4483], ["Si", 0.8333, 0.5, 0.4483], ["Si", 0.0, 0.8333, 0.4483], ["Si", 0.0, 0.3333, 0.4483], ["C", 1.0, 0.5, 0.4343], ["C", 0.1667, 0.8333, 0.4343], ["C", 0.0, 0.0, 0.4343], ["C", 0.1667, 0.3333, 0.4343], ["C", 0.3333, 0.6667, 0.4343], ["C", 0.3333, 0.1667, 0.4343], ["C", 0.5, 0.5, 0.4343], ["C", 0.6667, 0.8333, 0.4343], ["C", 0.5, 1.0, 0.4343], ["C", 0.6667, 0.3333, 0.4343], ["C", 0.8333, 0.6667, 0.4343], ["C", 0.8333, 0.1667, 0.4343], ["Si", 1.0, 0.5, 0.3915], ["Si", 0.1667, 0.8333, 0.3915], ["Si", 0.0, 0.0, 0.3915], ["Si", 0.1667, 0.3333, 0.3915], ["Si", 0.3333, 0.6667, 0.3915], ["Si", 0.3333, 0.1667, 0.3915], ["Si", 0.5, 0.5, 0.3915], ["Si", 0.6667, 0.8333, 0.3915], ["Si", 0.5, 1.0, 0.3915], ["Si", 0.6667, 0.3333, 0.3915], ["Si", 0.8333, 0.6667, 0.3915], ["Si", 0.8333, 0.1667, 0.3915], ["C", 0.1667, 0.6667, 0.3772], ["C", 0.3333, 0.0, 0.3772], ["C", 0.1667, 0.1667, 0.3772], ["C", 0.3333, 0.5, 0.3772], ["C", 0.5, 0.8333, 0.3772], ["C", 0.5, 0.3333, 0.3772], ["C", 0.6667, 0.6667, 0.3772], ["C", 0.8333, 0.0, 0.3772], ["C", 0.6667, 0.1667, 0.3772], ["C", 0.8333, 0.5, 0.3772], ["C", 0.0, 0.8333, 0.3772], ["C", 0.0, 0.3333, 0.3772], ["H", 0.1667, 0.6667, 0.3531], ["H", 0.3333, 0.0, 0.3531], ["H", 0.1667, 0.1667, 0.3531], ["H", 0.3333, 0.5, 0.3531], ["H", 0.5, 0.8333, 0.3531], ["H", 0.5, 0.3333, 0.3531], ["H", 0.6667, 0.6667, 0.3531], ["H", 0.8333, 0.0, 0.3531], ["H", 0.6667, 0.1667, 0.3531], ["H", 0.8333, 0.5, 0.3531], ["H", 0.0, 0.8333, 0.3531], ["H", 0.0, 0.3333, 0.3531], ["Si", 0.0009, 0.4981, 0.0019], ["Si", 0.1713, 0.8332, 0.9981], ["Si", 0.0015, 0.9942, 0.9972], ["Si", 0.1639, 0.33, 0.9998], ["Si", 0.3368, 0.6657, 0.0089], ["Si", 0.3379, 0.1728, 0.9989], ["Si", 0.5057, 0.5012, 0.9985], ["Si", 0.6702, 0.8289, 0.999], ["Si", 0.5009, 0.0018, 0.0003], ["Si", 0.6738, 0.3361, 0.9997], ["Si", 0.8366, 0.6641, 0.0006], ["Si", 0.8317, 0.1599, 0.9977], ["C", 0.1695, 0.667, 0.0147], ["C", 0.3346, 0.0019, 0.013], ["C", 0.1673, 0.1646, 0.0134], ["C", 0.3347, 0.497, 0.0142], ["C", 0.5037, 0.8346, 0.0143], ["C", 0.505, 0.3353, 0.0136], ["C", 0.6696, 0.6652, 0.0142], ["C", 0.8356, 0.9965, 0.0133], ["C", 0.6685, 0.1657, 0.0136], ["C", 0.8369, 0.5004, 0.0155], ["C", 0.0043, 0.8314, 0.0133], ["C", 0.9979, 0.3295, 0.0139], ["Si", 0.1664, 0.6671, 0.0579], ["Si", 0.3332, 0.0012, 0.0562], ["Si", 0.1659, 0.1654, 0.0561], ["Si", 0.3333, 0.4985, 0.0576], ["Si", 0.5014, 0.8344, 0.0577], ["Si", 0.5013, 0.3339, 0.0562], ["Si", 0.6676, 0.6664, 0.0566], ["Si", 0.8343, 0.9992, 0.056], ["Si", 0.6672, 0.1669, 0.0563], ["Si", 0.8332, 0.4997, 0.0573], ["Si", 0.001, 0.8338, 0.0561], ["Si", 0.9983, 0.3311, 0.0565], ["C", 0.1667, 0.5, 0.071], ["C", 0.3333, 0.8333, 0.071], ["C", 0.1667, 1.0, 0.071], ["C", 0.3333, 0.3333, 0.071], ["C", 0.5, 0.6667, 0.071], ["C", 0.5, 0.1667, 0.071], ["C", 0.6667, 0.5, 0.071], ["C", 0.8333, 0.8333, 0.071], ["C", 0.6667, 1.0, 0.071], ["C", 0.8333, 0.3333, 0.071], ["C", 0.0, 0.6667, 0.071], ["C", 0.0, 0.1667, 0.071], ["Si", 0.1667, 0.5, 0.1137], ["Si", 0.3333, 0.8333, 0.1137], ["Si", 0.1667, 1.0, 0.1137], ["Si", 0.3333, 0.3333, 0.1137], ["Si", 0.5, 0.6667, 0.1137], ["Si", 0.5, 0.1667, 0.1137], ["Si", 0.6667, 0.5, 0.1137], ["Si", 0.8333, 0.8333, 0.1137], ["Si", 0.6667, 1.0, 0.1137], ["Si", 0.8333, 0.3333, 0.1137], ["Si", 0.0, 0.6667, 0.1137], ["Si", 0.0, 0.1667, 0.1137], ["C", 0.1667, 0.6667, 0.128], ["C", 0.3333, 0.0, 0.128], ["C", 0.1667, 0.1667, 0.128], ["C", 0.3333, 0.5, 0.128], ["C", 0.5, 0.8333, 0.128], ["C", 0.5, 0.3333, 0.128], ["C", 0.6667, 0.6667, 0.128], ["C", 0.8333, 0.0, 0.128], ["C", 0.6667, 0.1667, 0.128], ["C", 0.8333, 0.5, 0.128], ["C", 0.0, 0.8333, 0.128], ["C", 0.0, 0.3333, 0.128], ["Si", 0.1667, 0.6667, 0.1706], ["Si", 0.3333, 0.0, 0.1706], ["Si", 0.1667, 0.1667, 0.1706], ["Si", 0.3333, 0.5, 0.1706], ["Si", 0.5, 0.8333, 0.1706], ["Si", 0.5, 0.3333, 0.1706], ["Si", 0.6667, 0.6667, 0.1706], ["Si", 0.8333, 0.0, 0.1706], ["Si", 0.6667, 0.1667, 0.1706], ["Si", 0.8333, 0.5, 0.1706], ["Si", 0.0, 0.8333, 0.1706], ["Si", 0.0, 0.3333, 0.1706], ["C", 1.0, 0.5, 0.1847], ["C", 0.1667, 0.8333, 0.1847], ["C", 0.0, 0.0, 0.1847], ["C", 0.1667, 0.3333, 0.1847], ["C", 0.3333, 0.6667, 0.1847], ["C", 0.3333, 0.1667, 0.1847], ["C", 0.5, 0.5, 0.1847], ["C", 0.6667, 0.8333, 0.1847], ["C", 0.5, 1.0, 0.1847], ["C", 0.6667, 0.3333, 0.1847], ["C", 0.8333, 0.6667, 0.1847], ["C", 0.8333, 0.1667, 0.1847], ["Si", 1.0, 0.5, 0.2275], ["Si", 0.1667, 0.8333, 0.2275], ["Si", 0.0, 0.0, 0.2275], ["Si", 0.1667, 0.3333, 0.2275], ["Si", 0.3333, 0.6667, 0.2275], ["Si", 0.3333, 0.1667, 0.2275], ["Si", 0.5, 0.5, 0.2275], ["Si", 0.6667, 0.8333, 0.2275], ["Si", 0.5, 1.0, 0.2275], ["Si", 0.6667, 0.3333, 0.2275], ["Si", 0.8333, 0.6667, 0.2275], ["Si", 0.8333, 0.1667, 0.2275], ["C", 0.1667, 0.6667, 0.2417], ["C", 0.3333, 0.0, 0.2417], ["C", 0.1667, 0.1667, 0.2417], ["C", 0.3333, 0.5, 0.2417], ["C", 0.5, 0.8333, 0.2417], ["C", 0.5, 0.3333, 0.2417], ["C", 0.6667, 0.6667, 0.2417], ["C", 0.8333, 0.0, 0.2417], ["C", 0.6667, 0.1667, 0.2417], ["C", 0.8333, 0.5, 0.2417], ["C", 0.0, 0.8333, 0.2417], ["C", 0.0, 0.3333, 0.2417], ["H", 0.1667, 0.6667, 0.2659], ["H", 0.3333, 0.0, 0.2659], ["H", 0.1667, 0.1667, 0.2659], ["H", 0.3333, 0.5, 0.2659], ["H", 0.5, 0.8333, 0.2659], ["H", 0.5, 0.3333, 0.2659], ["H", 0.6667, 0.6667, 0.2659], ["H", 0.8333, 0.0, 0.2659], ["H", 0.6667, 0.1667, 0.2659], ["H", 0.8333, 0.5, 0.2659], ["H", 0.0, 0.8333, 0.2659], ["H", 0.0, 0.3333, 0.2659], ["Ti", 0.4714, 0.0134, 0.8212], ["O", 0.6642, 0.8517, 0.6551], ["O", 0.2189, 0.0851, 0.8559], ["Ti", 0.7085, 0.5017, 0.8852], ["O", 0.3622, 0.315, 0.8189], ["Ti", 0.6233, 0.205, 0.7075], ["O", 0.0032, 0.1242, 0.8412], ["O", 0.1856, 0.8252, 0.9616], ["N", 0.1876, 0.1958, 0.9117], ["Ti", 0.0166, 0.36, 0.6783], ["O", 0.978, 0.3925, 0.9149], ["O", 0.835, 0.2478, 0.8554], ["O", 0.0002, 0.6421, 0.7178], ["O", 0.2723, 0.8114, 0.8957], ["O", 0.8295, 0.9274, 0.7114], ["N", 0.9425, 0.6357, 0.9126], ["O", 0.947, 0.4998, 0.7659], ["O", 0.393, 0.6142, 0.8093], ["O", 0.9823, 0.8221, 0.8148], ["O", 0.535, 0.0944, 0.74], ["O", 0.1679, 0.5078, 0.705], ["Ti", 0.3291, 0.8295, 0.6769], ["O", 0.6646, 0.3377, 0.6568], ["O", 0.013, 0.5137, 0.9654], ["Ti", 0.1359, 0.6192, 0.7402], ["N", 0.1605, 0.3276, 0.961], ["O", 0.3088, 0.813, 0.7182], ["O", 0.9864, 0.486, 0.6553], ["O", 0.5066, 0.8025, 0.9142], ["O", 0.2104, 0.0305, 0.7149], ["Ti", 0.5906, 0.8062, 0.8095], ["Ti", 0.319, 0.3572, 0.9378], ["Ti", 0.4722, 0.4932, 0.8028], ["N", 0.4425, 0.0508, 0.8633], ["Ti", 0.8184, 0.0838, 0.8283], ["O", 0.3467, 0.1926, 0.9619], ["Ti", 0.3779, 0.9308, 0.7593], ["O", 0.7641, 0.3689, 0.7215], ["O", 0.7336, 0.3542, 0.9044], ["La", 0.2638, 0.0114, 0.9254], ["N", 0.3376, 0.6781, 0.6574], ["La", 0.7773, 0.0436, 0.7515], ["N", 0.7964, 0.9283, 0.8021], ["La", 0.203, 0.6158, 0.9265], ["O", 0.4744, 0.9872, 0.6569], ["O", 0.0181, 0.9051, 0.8961], ["La", 0.8174, 0.4006, 0.8129], ["O", 0.4635, 0.6362, 0.71], ["Ti", 0.3065, 0.1944, 0.6954], ["N", 0.6043, 0.939, 0.8412], ["Ti", 0.0079, 0.1478, 0.9396], ["O", 0.5034, 0.9941, 0.9631], ["Ti", 0.8373, 0.554, 0.7456], ["O", 0.6388, 0.6581, 0.8198], ["N", 0.1667, 0.3578, 0.6578], ["O", 0.971, 0.2505, 0.7161], ["O", 0.5137, 0.9138, 0.784], ["La", 0.0764, 0.7535, 0.8567], ["Ti", 0.5595, 0.6044, 0.7386], ["Ti", 0.4314, 0.2292, 0.8502], ["Ti", 0.8171, 0.7492, 0.7919], ["O", 0.7067, 0.6663, 0.9081], ["O", 0.8381, 0.6548, 0.9637], ["La", 0.1376, 0.0779, 0.802], ["Ti", 0.2299, 0.6438, 0.8043], ["O", 0.4904, 0.495, 0.6571], ["O", 0.3082, 0.1554, 0.6552], ["O", 0.1829, 0.4928, 0.7641], ["O", 0.9132, 0.1079, 0.9007], ["O", 0.4337, 0.4551, 0.763], ["Ti", 0.7934, 0.0006, 0.6783], ["O", 0.172, 0.8271, 0.6572], ["N", 0.8235, 0.1349, 0.9588], ["O", 0.2751, 0.3376, 0.7118], ["O", 0.7023, 0.3528, 0.9636], ["N", 0.2138, 0.7492, 0.7716], ["O", 0.6925, 0.0705, 0.7], ["O", 0.8632, 0.1848, 0.6548], ["Ti", 0.3276, 0.5241, 0.6811], ["O", 0.8139, 0.1852, 0.7965], ["Ti", 0.6438, 0.9793, 0.9416], ["O", 0.0693, 0.178, 0.7636], ["Ti", 0.8254, 0.2354, 0.8947], ["O", 0.3059, 0.8078, 0.8302], ["N", 0.0016, 0.9846, 0.9577], ["Ti", 0.0706, 0.0885, 0.879], ["O", 0.6401, 0.0651, 0.9036], ["O", 0.3392, 0.023, 0.7899], ["N", 0.6524, 0.8178, 0.9605], ["O", 0.9693, 0.9953, 0.6575], ["La", 0.9829, 0.8362, 0.6981], ["Ti", 0.8587, 0.4618, 0.937], ["O", 0.8196, 0.5577, 0.8526], ["Ti", 0.1397, 0.3333, 0.7394], ["N", 0.8028, 0.6432, 0.6583], ["Ti", 0.5516, 0.6616, 0.9312], ["O", 0.7195, 0.5345, 0.7816], ["O", 0.4978, 0.2804, 0.7023], ["N", 0.4943, 0.5076, 0.9603], ["O", 0.9041, 0.7651, 0.7551], ["N", 0.5185, 0.3745, 0.8766], ["O", 0.3572, 0.5219, 0.9152], ["Ti", 0.6575, 0.4945, 0.6771], ["O", 0.0693, 0.5557, 0.827], ["Ti", 0.8925, 0.7643, 0.9275], ["Ti", 0.4836, 0.9191, 0.879], ["O", 0.5618, 0.221, 0.8209], ["O", 0.6938, 0.5745, 0.7168], ["O", 0.6333, 0.7534, 0.7642]]}, "definitions": "The barrier for holes is the channel's valence edge less the insulator's, and that for electrons is the insulator's conduction edge less the channel's. By our own rule, the glass's valence edge passes over one filled level for every 20 anions, which in oxides usually puts it 0.2 to 0.7 eV under the highest, and with nitrogen can put it further. Its conduction edge passes over up to as many empty levels that are spread over fewer than ten atoms.", "run_times": ["r²SCAN and HSE06 on the channel's crystal (8 atoms): 8 s on 16 vCPUs (Intel Xeon).", "melt, quench and vibrations of the glass with PET-MAD, 6 runs (109 atoms): 1,960 to 2,066 s each on 4 vCPUs (AMD EPYC).", "r²SCAN relaxation of the glass in the DFT code, 6 runs (109 atoms): 260 to 819 s each on 16 vCPUs (AMD EPYC, Intel Xeon).", "levels of the glass in the DFT code, once with HSE06 and twice with dielectric-dependent PBE0, 6 runs (109 atoms): 395 to 1,138 s each on 16 vCPUs (AMD EPYC, Intel Xeon).", "melt and quench of the insulator on the channel with PET-MAD, 10 runs (277 atoms): 1,145 to 2,406 s each on 16 vCPUs (AMD EPYC).", "r²SCAN relaxation of the stack in the DFT code, 10 runs (373 atoms): 278 to 535 s each on 16 vCPUs (AMD EPYC, Intel Xeon)."]}